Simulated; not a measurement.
{"formula": "NdCo2Ge2", "space_group": "I4/mmm", "property": "relaxed structure and formation energy", "method": {"name": "r²SCAN", "program": "our DFT code", "known_error": "On magnetic metals in our tests, it missed measured formation enthalpies by 0.08 eV per atom and volumes by 2% on average. Its competing phases and elements may have used one too. Put on one zero, their energies agreed within 0.13 meV per atom in nine of ten, but about one magnetic run in fifty ended in another state."}, "notes": ["A learned potential took the relaxation's first steps, and DFT finished it. No distortion of lower symmetry was looked for, except any that an order of spins or orbitals brings, so the crystal may be unstable against one.", "The hull is built from a list of measured and predicted phases of these elements, in the same method. Most of those were relaxed by a learned potential and then loosely by DFT, which in a few left the potential's cell as it was.", "The states at the Fermi level are averaged over about 0.1 eV.", "The formation energy is relative to double hcp Nd, ferromagnetic fcc Co (lower in r²SCAN than its usual form) and diamond Ge.", "Nd is calculated as trivalent, with its 4f electrons held in the core, so their moment and levels are left out. Its PAW file is pslibrary's, regenerated with an added f projector that was set by agreement with VASP.", "Holding 4f in the core leaves false steps in formation energy from one lanthanide to the next. The energy above the hull mostly cancels these steps. r²SCAN puts the magnetic metals Cr, Fe and Co too low in energy beside many of their compounds, so one that has been made can seem unstable, most of all where that element is among its competing phases. In our tests, the formation energies of CoSb, Co₂P, Zr₂Co, HfCo₂, FeGe, FeSi and Cr₃Si lay about 0.1 to 0.2 eV per atom above measured ones, but those of Pt's alloys with Cr or Fe (CrPt₃, FePt, FePt₃ and Fe₃Pt) lay about as far below. A frozen 4f shell overstates the lanthanides' contraction. In our r²SCAN tests against measured cells, insulators' volumes were typically 2% too large with Pr or Nd and 1 to 2% too small with Dy to Tm, against 0.5% too large with Y, La or Lu.", "r²SCAN can give a metal moments that are too large, or that the real one lacks, and can choose the wrong order."], "caution": "Some of these results are doubtful; see the notes after them.", "structure": {"cell": {"a": 4.087, "c": 9.97}, "sites": [["Nd", "2a", 0, 0, 0], ["Co", "4d", 0, 0.5, 0.25], ["Ge", "4e", 0, 0, 0.3656]], "relaxed_in": "r²SCAN", "before_relaxation": {"source": "a calculated one from the Materials Project", "space_group": "I4/mmm", "cell": {"a": 3.988, "c": 10.256}, "sites": [["Nd", "2a", 0, 0, 0], ["Co", "4d", 0, 0.5, 0.25], ["Ge", "4e", 0, 0, 0.367]]}}, "values": {"formation_energy_eV_per_atom": -0.546, "energy_above_hull_meV_per_atom": 0, "band_gap_eV": 0.0, "states_at_fermi_level_per_eV_per_atom": 0.54, "unenhanced_sommerfeld_coefficient_mJ_per_K2_per_mol_of_atoms": 1.28, "density_g_per_cm3": 8.13, "volume_Å3_per_atom": 16.65, "magnetic_order_without_4f_moments": "antiferromagnetic", "kind_of_order_is_decided_in_this_method": true, "net_moment_without_4f_moments_μB_per_formula_unit": 0.0, "dimensions_of_bonding": 3, "is_polar": false, "nearest_neighbours_Å": {"Co–Ge": 2.35, "Nd–Ge": 3.19}, "neighbours": {"Nd": "8 Ge at 3.19 Å and 8 Co at 3.22 Å [2 more Ge at 3.64 Å]", "Co": "4 Ge at 2.35 Å, 4 Co at 2.89 Å and 4 Nd at 3.22 Å", "Ge": "4 Co at 2.35 Å, 1 Ge at 2.68 Å and 4 Nd at 3.19 Å [1 more Nd at 3.64 Å]"}, "lowest_mixture_of_other_formulas": [{"formula": "NdCoGe2", "space_group": "Cmcm", "share_of_atoms": 0.8, "formation_energy_eV_per_atom": -0.638, "structure_is_from": "the Materials Project"}, {"formula": "Co", "share_of_atoms": 0.2}], "energy_above_that_mixture_meV_per_atom": -36}, "measured": ["The measured magnetic order of its Nd atoms is antiferromagnetic, with a collinear and a sine-modulated pattern coexisting, at 1.5 K, by neutron diffraction (quoted by Szytuła, Materials Science-Poland, 2007). The calculation holds the 4f electrons of Nd in the core, and so leaves out their moments.", "The measured Néel temperature of its Nd atoms is 27.9 K, by magnetisation, resistivity and heat capacity, on a single crystal (Kong et al., arXiv:1311.3321, 2013). The calculation holds the 4f electrons of Nd in the core, and so leaves out their moments.", "The measured Weiss temperature is −19 ± 2.9 K, a mean over directions, from a Curie–Weiss fit, on a single crystal (Kong et al., arXiv:1311.3321, 2013). The calculation holds the 4f electrons of Nd in the core, and so leaves out their moments.", "The measured effective moment of the f ion is 3.6 μB, a mean over directions, at high temperatures, from a Curie–Weiss fit, on a single crystal (Kong et al., arXiv:1311.3321, 2013).", "A real order can be non-collinear, or repeat over a longer distance than any of the few arrangements that are calculated."], "notes_on_the_results": {"notes": ["Learned potentials relaxed some other structures of this formula and put them higher, and DFT didn't calculate them. The nearest is in space group P4/nmm, and is estimated to lie about 80 meV per atom higher.", "The relaxed crystal is itself among the listed phases, one from the Materials Project, and the Materials Project or the COD lists a sample in its space group.", "In its magnetic order, a distortion strains the crystal by up to 1.1%, which is averaged out in the structure that is given."]}, "run_times": {"relaxation_and_ground_state": ["The learned potential PET-OMat, first guess at the structure, which DFT may not use (5 atoms): 14 s on 4 vCPUs (AMD EPYC).", "Our DFT code, r²SCAN single point, 20 runs: from 5 s (5 atoms, 576 k-points, light settings) to 38 s (10 atoms, 288 k-points, spin-polarised, light settings) on 4 vCPUs, summing to 5.5 min.", "Our DFT code, r²SCAN single point, 5 runs (spin-polarised): from 16 s to 68 s (both of those: 10 atoms, 800 k-points) on 16 vCPUs (AMD EPYC), summing to 2.8 min.", "Our DFT code, r²SCAN relaxation, 2 runs (5 atoms, 512 k-points): 8 s (5 steps) and 14 s (spin-polarised, 4 steps) on 4 vCPUs (AMD EPYC).", "Our DFT code, r²SCAN relaxation, 4 runs (spin-polarised): from 14 s (10 atoms, 240 k-points, 7 steps) to 43 s (20 atoms, 147 k-points, 7 steps) on 16 vCPUs (AMD EPYC), summing to 90 s.", "Our DFT code, r²SCAN single point with band energies (10 atoms, 800 k-points, bands at 252 k-points, spin-polarised): 32 s on 16 vCPUs (AMD EPYC).", "Together these used 1.7 vCPU-hours."]}}